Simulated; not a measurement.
{"formula": "Sr7CaPt2O12", "space_group": "R32", "property": "large polarons", "method": {"name": "r²SCAN, by Fröhlich's model and Feynman's solution of it, from the band masses, the Born charges and the vibrations at Γ", "program": "dft", "known_error": "In our tests on six simple semiconductors and halides, the electrons' coupling lay within 20% of the value that follows from measurements in five (listed by Devreese, arXiv:cond-mat/0004497) and was half of it in CuCl (whose measured phonon we took from memory), and holes, edges of d or f bands and compounds of Pb, Bi or Po weren't tested."}, "notes": ["Spin–orbit coupling is left out. Where an edge is made of the levels of Pt, other than s levels, it can change that carrier's mass severalfold, and the other values change with the mass.", "Masses are in electron masses, at the polar phonons' energy from each band edge, and α is the Fröhlich coupling. The model leaves out short-range forces, which can trap a carrier whatever its α.", "Here k is in the reciprocal vectors of the cell that is given.", "The remaining notes are on the crystal's structure and ground state.", "In our tests on compounds of Rh, Ir, Pd, Pt or Au with oxygen or a halogen, the gap in r²SCAN was typically 30 to 50% narrower than HSE06's, which may itself be too wide."], "values": {"electron_frohlich_coupling": null, "electron_polaron_binding_meV": null, "electron_polaron_mass_m_e": null, "hole_frohlich_coupling": 3.67, "hole_polaron_binding_meV": 185, "hole_polaron_mass_m_e": 3.9, "mean_longitudinal_polar_phonon_meV": 48}, "structure": {"cell": {"a": 9.743, "c": 11.711}, "sites": [["Sr", "3a", 0, 0, 0], ["Sr", "9d", 0.3672, 0, 0], ["Sr", "9e", 0.635, 0, 0.5], ["Ca", "3b", 0, 0, 0.5], ["Pt", "6c", 0, 0, 0.2536], ["O", "18f", 0.0256, 0.1838, 0.1513], ["O", "18f", 0.0254, 0.8441, 0.6425]], "relaxed_in": "r²SCAN", "starting_structure": "a guess, made by putting other elements into another crystal's structure, and relaxing or resizing it with learned potentials"}, "ground_state": {"method": "r²SCAN", "program": "dft", "energy_above_hull_meV_per_atom": 2, "magnetic_order": "none"}, "notes_on_the_results": {"notes": ["ε∞ is 4.23 and ε₀ is 13.3, and 1/ε∞ − 1/ε₀, as a mean over directions, is 0.161. The longitudinal polar modes that screen most lie between 23 and 74 meV. One mean stands for them only roughly.", "Electrons, at Γ: the conductivity mass is 3.7, and α uses ⟨√m⟩² = 5.0, over 2 bands. Summed over the polar modes, α is 6.18, and with a mean phonon of 49 meV the length √(ħ/2mω) is 3.9 Å. The polaron is bound by 339 meV, and its mass is 480. With the band's anisotropy, the coupling is taken to add to the polaron's mass as α = 10.28 would in a round band. The bands' mixing, which is left out, would make the polaron heavier. By direction and band, the masses run from about 1.9 to 70 or more, so one mass stands for them only roughly. The polaron's binding and mass are unsure, since so strongly coupled a carrier may well trap itself and hop, which a large polaron's model doesn't describe. None of these numbers for the electrons counts as a value, since in r²SCAN another valley at a point near k = (0.25, 0, 0.51), or a flat stretch of the band, lies within 0.05 eV of their edge, and the model leaves that out.", "Holes, at Γ: the conductivity mass is 1.7, and α uses ⟨√m⟩² = 1.7. Summed over the polar modes, α is 3.67, and with a mean phonon of 48 meV the length √(ħ/2mω) is 6.9 Å. The polaron is bound by 185 meV, and its mass is 3.9. Another valley at a point near k = (0.5, 0.5, 0), 0.08 eV further from the gap, is left out."]}, "run_times": {"this_property": ["r²SCAN DFPT Γ-point phonons, permittivity and Born charges with their ground state (22 atoms, 54 k-points, further k-points of its own for the field's response): 1.8 min on 16 vCPUs (Intel Xeon).", "r²SCAN single point with band energies, 2 runs (22 atoms, 32 k-points): 15 s (bands at 56 k-points) and 30 s (bands at 31 k-points) on 16 vCPUs.", "r²SCAN single point with band energies, 4 runs (22 atoms, 32 k-points): from 37 s (bands at 11 k-points) to 57 s (bands at 25 k-points) on 4 vCPUs (Intel Xeon), summing to 3.4 min.", "Together these used 54 vCPU-minutes."]}}